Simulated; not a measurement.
{"formula": "TaRuIrPt", "space_group": "Pmmm", "property": "Mössbauer parameters", "of": {"nucleus": "193Ir"}, "method": {"name": "r²SCAN", "program": "dft", "known_error": "These runs use's own PAW data, which differ from the ground state's."}, "notes": ["Spin–orbit coupling is left out, which can move the gradients at and beside Ta, Ir and Pt. In our tests it moved some heavy elements' by next to nothing, and Bi's in Bi₂Se₃ by over half."], "values": {"sites": {"Ir": {"isomer_shift_mm_per_s": 0.59, "quadrupole_splitting_mm_per_s": 0.98, "Vzz_1e21_V_per_m2": 6.17, "asymmetry": 0.39, "Vzz_axis": "along a"}}}, "structure": {"cell": {"a": 3.826, "b": 3.909, "c": 3.974}, "sites": [["Ta", "1a", 0, 0, 0], ["Ru", "1f", 0.5, 0.5, 0], ["Ir", "1d", 0.5, 0, 0.5], ["Pt", "1g", 0, 0.5, 0.5]], "relaxed_in": "r²SCAN", "starting_structure": "a calculated one from the Alexandria database"}, "ground_state": {"method": "r²SCAN", "program": "dft", "energy_above_hull_meV_per_atom": 1, "magnetic_order": "none"}, "notes_on_the_results": {"notes": ["The parameters are for atoms at rest. Velocities are for the γ ray of 73 keV. The splitting has the sign of eQVzz, for the ground level's tabulated quadrupole moment Q of +751 mb (Stone, IAEA, INDC(NDS)-0833, 2021).", "By Löwdin's projections in the DFT code, Ir's d orbitals hold 7.91 electrons, and dxy + dx²−y² − (dxz + dyz)/2 − dz² is −0.01, with z along the axis of Vzz. These counts move charge from anions to cations, so they compare only between sites with like neighbours, and to about 0.03 electron. A positive imbalance makes Vzz more positive, but uneven p orbitals, which aren't counted, often outweigh it.", "The isomer shift is against Ir metal, from the density at the nucleus by a straight line that is fitted to the measured shifts of 7 sites. So few sites make the known error itself unsure, and five of them are complex ions, which we calculated in salts of our own choice."]}, "run_times": {"this_property": ["r²SCAN single point with electric field gradients (4 atoms, 16,758 k-points): 5.9 min on 4 vCPUs (Intel Xeon).", "r²SCAN single point with electric field gradients on a coarser k-mesh as a check (4 atoms, 6,656 k-points): 37 s on 4 vCPUs (AMD EPYC).", "r²SCAN single point (4 atoms, 3,456 k-points): 38 s on 4 vCPUs (AMD EPYC).", "Together these used 29 vCPU-minutes."]}}